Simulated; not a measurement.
{"formula": "NaCuZrTe2S", "space_group": "C2/m", "property": "relaxed structure and formation energy", "method": {"name": "r²SCAN", "program": "dft", "known_error": "On compounds other than oxides and halides in our tests, it missed measured formation enthalpies by 0.06 eV per atom and volumes by 1.6% on average. Its competing phases and elements may have used any of our builds. Put on one zero, their energies agreed within 0.13 meV per atom in nine of ten, but about one magnetic run in fifty ended in another state."}, "notes": ["A learned potential took the relaxation's first steps, and DFT finished it. No distortion of lower symmetry was looked for, except any that an order of spins or orbitals brings, so the crystal may be unstable against one.", "The values with spin–orbit coupling rest on a further run, with no atom moved. All the others leave it out.", "The hull is built from a list of measured and predicted phases of these elements, in the same method. Most of those were relaxed by a learned potential and then loosely by DFT, which in a few left the potential's cell as it was.", "In our tests the cohesive energies of 22 transition metals missed by 0.4 eV per atom on average, and a compound carries its elements' errors in proportion.", "A label such as Zr1 counts that element's sites, in the structure's order.", "Our list of phases has no other structure of this formula, so none was compared.", "r²SCAN puts Cu's and Ag's filled d levels too high, so such a compound's gap is typically 0.6 to 1.1 eV too narrow, and can close."], "caution": "Some of these results are doubtful; see the notes after them.", "values": {"formation_energy_eV_per_atom": -1.04, "energy_above_hull_meV_per_atom": 30, "cohesive_energy_eV_per_atom": 4.07, "band_gap_eV": 0.0, "states_at_fermi_level_per_eV_per_atom": 0.11, "unenhanced_sommerfeld_coefficient_mJ_per_K2_per_mol_of_atoms": 0.27, "density_g_per_cm3": 5.26, "volume_Å3_per_atom": 24.48, "magnetic_order": "none", "formation_energy_with_spin_orbit_eV_per_atom": -1.035, "band_gap_with_spin_orbit_eV": 0.0, "states_at_fermi_level_with_spin_orbit_per_eV_per_atom": 0.12, "dimensions_of_bonding": 3, "is_polar": false, "nearest_neighbours_Å": {"Cu–S": 2.29, "Cu–Te": 2.56, "Zr–S": 2.63, "Zr–Te": 2.89, "Na–S": 2.97}, "neighbours": {"Na": "3 S (2 at 2.97 and 1 at 3.14 Å) and 4 Te (2 at 3.33 and 2 at 3.38 Å)", "Cu": "1 S at 2.29 Å, 3 Te (1 at 2.56 and 2 at 2.60 Å) and 4 Zr (2 at 3.27 and 2 at 3.39 Å) [CuSTe₃ tetrahedron, angles 97 to 113°]", "Zr1": "6 Te (4 at 2.89 and 2 at 2.97 Å) and 4 Cu at 3.39 Å [ZrTe₆ octahedron, angles 85 to 95°]", "Zr2": "4 S at 2.63 Å, 2 Te at 2.93 Å and 4 Cu at 3.27 Å [ZrS₄Te₂ octahedron, angles 84 to 96°]", "Te1": "2 Cu at 2.60 Å (97° apart), 2 Zr at 2.93 and 2.97 Å and 2 Na at 3.33 Å", "Te2": "1 Cu at 2.56 Å, 2 Zr at 2.89 Å and 2 Na at 3.38 Å", "S": "1 Cu at 2.29 Å, 2 Zr at 2.63 Å and 3 Na (2 at 2.97 and 1 at 3.14 Å)"}, "shortest_distances_of_other_pairs_Å": {"Na–Cu": 3.48, "Na–Na": 3.9, "Cu–Cu": 3.9, "Zr–Zr": 3.9, "Na–Zr": 3.93}, "lowest_mixture_of_other_formulas": [{"formula": "Cu2ZrTe3", "space_group": "C2/m", "share_of_atoms": 0.333, "formation_energy_eV_per_atom": -0.607, "structure_is_from": "the Materials Project"}, {"formula": "Na2ZrS3", "space_group": "C2/m", "share_of_atoms": 0.333, "formation_energy_eV_per_atom": -1.718, "structure_is_from": "the Materials Project"}, {"formula": "NaCuZrTe3", "space_group": "Pnma", "share_of_atoms": 0.333, "formation_energy_eV_per_atom": -0.883, "structure_is_from": "the Materials Project"}], "energy_above_that_mixture_meV_per_atom": 30}, "structure": {"cell": {"a": 14.184, "b": 3.901, "c": 10.645, "beta": 94.11}, "sites": [["Na", "4i", 0.2319, 0, 0.3194], ["Cu", "4i", 0.4693, 0, 0.7399], ["Zr", "2a", 0, 0, 0], ["Zr", "2c", 0, 0, 0.5], ["Te", "4i", 0.0905, 0, 0.7567], ["Te", "4i", 0.3578, 0, 0.919], ["S", "4i", 0.3841, 0, 0.5492]], "relaxed_in": "r²SCAN", "before_relaxation": {"source": "a calculated one from the Open Quantum Materials Database", "space_group": "C2/m", "cell": {"a": 14.209, "b": 3.867, "c": 10.615, "beta": 92.29}, "sites": [["Na", "4i", 0.2266, 0, 0.3087], ["Cu", "4i", 0.4688, 0, 0.7435], ["Zr", "2a", 0, 0, 0], ["Zr", "2c", 0, 0, 0.5], ["Te", "4i", 0.0928, 0, 0.754], ["Te", "4i", 0.3556, 0, 0.9269], ["S", "4i", 0.3836, 0, 0.5544]]}}, "notes_on_the_results": {"notes": ["The states at the Fermi level are averaged over about 0.1 eV. Its bands overlap so little that this average may be what gives it most of them, so they and the Sommerfeld coefficient are only rough.", "Through its 4 Te and 3 S, Na shares faces with 2 Na, edges with 2 Na, 3 Cu and 4 Zr, and corners with 3 Cu and 6 Zr. Through its 3 Te and 1 S, Cu shares edges with 3 Na and 4 Zr, and corners with 3 Na and 2 Cu (Cu–Te–Cu 97°). Through its 6 Te, Zr1 shares edges with 2 Na, 4 Cu and 2 Zr, and corners with 8 Na and 2 Zr (Zr–Te–Zr 129°). Through its 2 Te and 4 S, Zr2 shares edges with 6 Na, 4 Cu and 2 Zr, and corners with 4 Na and 2 Zr (Zr–Te–Zr 129°).", "The formation energy is relative to bcc Na, fcc Cu, ω-Zr (lower in r²SCAN than its usual form), trigonal Te and orthorhombic S₈.", "No lower state came from starting with parallel spins.", "It has no gap, as the valence and conduction bands overlap, by at least 0.07 eV.", "With spin–orbit coupling it has no gap, as the valence and conduction bands overlap by at least 0.03 eV. Without it there is none, as they overlap by at least 0.07 eV. The two overlaps come from different k-points, so a change in them needn't all be the coupling's."]}, "run_times": {"relaxation_and_ground_state": ["The learned potential PET-MAD, first guess at the structure, which DFT may not use (12 atoms): 9 s on 4 vCPUs (AMD EPYC).", "r²SCAN single point, 2 runs (12 atoms): 19 s (120 k-points, light settings) and 41 s (40 k-points, spin-polarised) on 4 vCPUs (Intel Xeon).", "r²SCAN single point, 3 runs (12 atoms): from 10 s (320 k-points) to 18 s (120 k-points, spin-polarised, light settings) on 16 vCPUs, summing to 44 s.", "r²SCAN relaxation (12 atoms, 144 k-points, 6 steps): 14 s on 16 vCPUs (Intel Xeon).", "r²SCAN single point with band energies, 3 runs (12 atoms, 160 k-points): from 11 s (bands at 28 k-points) to 23 s (bands at 236 k-points) on 16 vCPUs (Intel Xeon), summing to 46 s.", "r²SCAN single point with density of states (12 atoms, 80 k-points, 640-point k-mesh for the density of states): 17 s on 16 vCPUs (Intel Xeon).", "r²SCAN+SOC single point with density of states (12 atoms, 80 k-points, 640-point k-mesh for the density of states): 78 s on 16 vCPUs (Intel Xeon).", "r²SCAN+SOC single point with band energies (12 atoms, 80 k-points, bands at 11 k-points): 26 s on 16 vCPUs (Intel Xeon).", "Together these used 65 vCPU-minutes."]}}